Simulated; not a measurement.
{"material": "amorphous SiO₂/largely crystalline HfO₂ with an oxide layer of Pa", "family": "dipole layers between amorphous silica and largely crystalline hafnia", "design": {"dopant": "Pa", "codopant": null, "share": 50}, "added_cations_1e14_per_cm2": {"Pa": 7.26}, "method": "Learned potentials made this structure. NEP89 quenched the two films, and PET-MAD relaxed them, and then, with every mass set to 25 u, melted the middle of the stack at 5000 K, held it at 3200 K for 4.5 ps, cooled it to 1400 K in 9 ps and then to 100 K, and relaxed it. r²SCAN at 500 eV (PAW, Γ point, dipole correction) then relaxed it for up to 12 steps, towards 0.12 eV/Å. Atoms tagged 0 stayed where the potentials put them, and those tagged 2 moved as one body. The undoped stacks' and crystalline oxides' values were calculated beforehand in the DFT code, with the same PAW files. A threshold shift is the vacuum step of a blank, which is the same stack with a layer of HfO₂, less this stack's.", "check_against_measurements": "This method missed its check: for six elements, differences between mean shifts were 0.32 V off, where 0.25 was allowed and predicting no change gives 0.44. That supports a large change's direction, and not its size. The other quantities are unchecked. No measured shift was compared for Pa.", "limits": "There is no silicon channel, gate metal or fixed charge, and the layer was put at the interface by hand. The potentials have no explicit long-range electrostatics. PET-MAD's energies favour large dipoles more than r²SCAN's do, so it probably exaggerates differences between layers. The slab's free faces can set its gap. The melt's height is fixed by an assumed volume for each oxide, which the added thickness mostly repeats.", "note": "This is one small glass. Its step scatters from glass to glass by 0.6 to 1.2 V, depending on the layer, so only the mean of many is a prediction. A state's shares are as the DFT code divides it among the atoms, and another division would give other shares.", "zero_of_the_shifts": "The blank only adds HfO₂ to HfO₂, which should shift nothing, yet its vacuum step lies 0.26 ± 0.05 V from that of the stack with no layer, for an unknown cause. So the zero of these shifts is unsure by about that much, and those from the blank were mostly more negative than the measured ones.", "threshold_shift_of_all_cells_V": {"mean": -0.263, "standard_error": 0.056, "cells": 127, "mean_from_the_stack_with_no_layer": 0.001}, "r2SCAN": {"vacuum_step_hafnia_less_silica_eV": -1.448, "slab_gap_eV": 1.177, "highest_filled_state_shares": {"O": 0.92, "Si": 0.07, "Hf": 0.0, "Pa": 0.01}, "lowest_empty_state_shares": {"O": 0.12, "Si": 0.0, "Hf": 0.01, "Pa": 0.87}, "threshold_shift_V": -0.013, "largest_force_left_eV_per_angstrom": 0.044, "dopants": {"Pa": {"effective_coordination_number": 6.03, "oxygen_bond_angstrom": 2.207, "share_of_its_oxygens_on_Si": 0.34, "share_of_its_oxygens_on_Hf": 0.49}}, "Si_O_Si_bridges": 41, "oxygens_on_one_Si": 13, "O_O_bonds": 0}, "structure_from_the_learned_potentials": {"cell_angstrom": [10.5, 10.5, 30.0], "elements": "O Si O O O O O O O O O O O Si Si Si O O Si Si O O O O Si Si O Si Si O Si O Si O O O O Si O Si Si O O O Si O O O O O Si O O O O O O O Si O Si O Si O O Si Si Si Si O O O Hf O O Hf Hf O O O O O O O O O O O O Hf O O O Hf O Hf O O O O O O Hf O Hf O O Hf Hf Hf O O Hf O O O Hf Hf O O O O Hf O Hf Hf O Hf O Hf O Hf O O Hf Hf O O O Hf O O O Hf O Pa O O O O O O O O O O O Pa O Pa O Pa Pa Pa O Pa O O O O O Pa", "tags": "0110011100010000110011011111000110010011100000101001011000011110001100111112112222211121222111121121222111221121222211221121212211222112221112121111111111111111111111111111", "positions_angstrom": [[9.02, 7.674, 6.183], [8.344, 7.445, 12.087], [2.439, 5.616, 10.707], [6.569, 7.898, 8.793], [5.704, 0.952, 7.835], [1.472, 6.875, 14.93], [5.703, 4.347, 11.975], [2.794, 1.482, 10.064], [7.184, 9.766, 6.245], [5.627, 4.313, 5.617], [6.888, 3.154, 7.502], [8.22, 3.992, 12.847], [9.786, 10.264, 6.143], [10.114, 6.482, 6.521], [3.222, 9.884, 6.463], [6.782, 3.162, 5.873], [8.356, 8.611, 13.107], [0.295, 6.14, 20.853], [4.653, 4.762, 6.883], [9.652, 3.538, 6.158], [5.042, 6.163, 10.18], [3.472, 8.154, 10.529], [3.261, 10.345, 8.015], [6.838, 1.729, 11.786], [5.438, 5.95, 11.867], [3.132, 6.749, 9.85], [1.556, 9.719, 10.069], [2.292, 8.999, 11.33], [9.175, 4.836, 8.78], [6.327, 1.685, 5.383], [5.993, 0.391, 6.311], [7.38, 9.998, 10.43], [3.69, 0.901, 11.314], [0.166, 2.249, 6.016], [3.303, 5.57, 6.458], [5.305, 7.892, 14.941], [5.41, 5.811, 7.849], [2.508, 6.942, 6.875], [4.99, 0.191, 10.681], [5.699, 2.83, 11.465], [7.83, 8.751, 9.519], [2.224, 7.022, 8.468], [3.272, 8.268, 6.383], [9.987, 6.098, 8.113], [8.67, 9.215, 6.674], [1.891, 0.118, 5.842], [8.648, 7.776, 10.484], [4.352, 3.371, 7.719], [5.583, 6.332, 18.883], [10.084, 5.055, 5.711], [0.534, 0.724, 6.545], [9.557, 4.407, 10.348], [1.067, 7.062, 6.164], [2.888, 10.28, 12.178], [0.364, 3.929, 17.28], [8.748, 9.251, 8.295], [8.274, 3.358, 5.302], [9.363, 3.619, 7.741], [5.638, 2.512, 8.308], [5.658, 2.876, 9.848], [6.403, 0.153, 11.527], [6.844, 6.687, 11.918], [9.481, 4.648, 12.008], [4.597, 10.316, 5.743], [0.81, 0.624, 8.175], [6.348, 6.304, 9.048], [7.488, 4.007, 14.343], [0.583, 7.895, 15.816], [2.168, 0.381, 9.065], [7.698, 5.417, 9.044], [6.082, 10.007, 12.948], [0.338, 4.156, 12.778], [0.268, 7.566, 19.335], [2.356, 3.814, 18.915], [7.39, 8.875, 20.924], [2.036, 0.768, 24.266], [9.015, 5.069, 20.582], [2.084, 8.907, 19.024], [3.785, 7.166, 24.697], [3.785, 9.973, 24.638], [7.284, 9.975, 24.646], [7.287, 1.917, 24.696], [3.786, 4.724, 24.643], [3.762, 2.246, 17.006], [7.239, 3.61, 21.072], [1.99, 6.342, 19.097], [9.026, 4.77, 22.69], [0.558, 7.086, 17.245], [9.035, 7.492, 22.882], [9.035, 0.77, 24.268], [5.534, 10.018, 22.684], [6.173, 3.03, 14.436], [3.794, 0.912, 20.751], [5.529, 10.261, 20.563], [0.245, 8.894, 20.98], [2.036, 6.018, 24.27], [9.038, 6.485, 19.104], [7.24, 6.14, 20.786], [9.025, 10.019, 22.684], [3.832, 6.168, 20.755], [7.284, 4.726, 24.651], [5.535, 4.77, 22.689], [5.537, 0.769, 24.27], [1.712, 4.317, 15.219], [5.546, 5.01, 20.549], [3.739, 8.889, 21.034], [3.786, 1.914, 24.696], [0.287, 3.355, 23.17], [2.073, 10.262, 20.527], [2.076, 4.982, 20.623], [2.033, 4.766, 22.688], [3.586, 6.98, 17.261], [3.788, 8.604, 23.167], [2.037, 2.24, 22.878], [5.536, 7.491, 22.884], [2.033, 10.015, 22.683], [7.267, 7.584, 19.232], [7.23, 2.342, 19.45], [0.284, 9.974, 24.636], [0.287, 7.166, 24.696], [8.864, 3.648, 19.114], [0.255, 0.895, 20.47], [0.286, 8.603, 23.166], [5.6, 1.137, 19.008], [7.286, 3.36, 23.173], [9.021, 10.245, 20.463], [7.287, 7.168, 24.698], [3.787, 3.355, 23.17], [0.371, 3.617, 20.895], [3.813, 7.614, 19.288], [0.288, 1.915, 24.695], [9.034, 6.02, 24.273], [5.538, 2.242, 22.884], [3.135, 4.132, 13.2], [3.934, 2.369, 19.234], [5.537, 6.019, 24.274], [9.036, 2.243, 22.882], [0.285, 4.724, 24.641], [5.487, 8.836, 19.16], [5.659, 9.827, 14.868], [3.811, 3.603, 21.006], [2.036, 7.489, 22.88], [4.182, 4.796, 15.956], [7.285, 8.609, 23.17], [9.452, 6.242, 12.315], [0.12, 2.76, 15.105], [1.274, 9.362, 16.035], [5.612, 3.658, 19.02], [7.328, 0.904, 20.869], [9.556, 8.355, 15.56], [4.204, 6.455, 12.733], [4.284, 0.826, 14.699], [9.558, 0.926, 14.819], [8.681, 3.511, 15.363], [2.236, 1.124, 18.842], [9.171, 9.02, 18.803], [1.562, 7.908, 12.25], [9.128, 10.224, 16.462], [7.168, 10.431, 16.022], [2.718, 0.347, 16.614], [4.294, 2.19, 12.098], [0.253, 2.473, 18.869], [2.061, 5.847, 12.908], [2.104, 5.376, 16.987], [1.913, 1.726, 14.887], [4.028, 2.941, 14.756], [0.33, 1.281, 17.02], [6.968, 5.433, 14.898], [8.737, 1.1, 18.702], [7.142, 7.623, 17.193], [4.323, 9.729, 16.64], [5.69, 6.451, 16.33]]}, "structure_after_r2SCAN": {"cell_angstrom": [10.5, 10.5, 30.0], "elements": "O Si O O O O O O O O O O O Si Si Si O O Si Si O O O O Si Si O Si Si O Si O Si O O O O Si O Si Si O O O Si O O O O O Si O O O O O O O Si O Si O Si O O Si Si Si Si O O O Hf O O Hf Hf O O O O O O O O O O O O Hf O O O Hf O Hf O O O O O O Hf O Hf O O Hf Hf Hf O O Hf O O O Hf Hf O O O O Hf O Hf Hf O Hf O Hf O Hf O O Hf Hf O O O Hf O O O Hf O Pa O O O O O O O O O O O Pa O Pa O Pa Pa Pa O Pa O O O O O Pa", "tags": "0110011100010000110011011111000110010011100000101001011000011110001100111112112222211121222111121121222111221121222211221121212211222112221112121111111111111111111111111111", "positions_angstrom": [[9.02, 7.674, 6.183], [8.436, 7.437, 12.067], [2.5, 5.622, 10.668], [6.569, 7.898, 8.793], [5.704, 0.952, 7.835], [1.839, 7.016, 14.779], [5.798, 4.338, 11.995], [2.863, 1.468, 10.05], [7.184, 9.766, 6.245], [5.627, 4.313, 5.617], [6.888, 3.154, 7.502], [8.341, 3.926, 12.689], [9.786, 10.264, 6.143], [10.114, 6.482, 6.521], [3.222, 9.884, 6.463], [6.782, 3.162, 5.873], [8.438, 8.598, 13.069], [0.698, 6.282, 20.581], [4.653, 4.762, 6.883], [9.652, 3.538, 6.158], [5.084, 6.152, 10.191], [3.533, 8.172, 10.466], [3.261, 10.345, 8.015], [6.987, 1.763, 11.647], [5.53, 5.947, 11.849], [3.172, 6.764, 9.81], [1.578, 9.731, 10.079], [2.359, 9.001, 11.299], [9.175, 4.836, 8.78], [6.327, 1.685, 5.383], [5.993, 0.391, 6.311], [7.486, 9.974, 10.415], [3.806, 0.879, 11.258], [0.166, 2.249, 6.016], [3.303, 5.57, 6.458], [5.61, 8.002, 14.817], [5.41, 5.811, 7.849], [2.508, 6.942, 6.875], [5.108, 0.201, 10.608], [5.813, 2.84, 11.42], [7.865, 8.709, 9.512], [2.224, 7.022, 8.468], [3.272, 8.268, 6.383], [9.987, 6.098, 8.113], [8.67, 9.215, 6.674], [1.891, 0.118, 5.842], [8.701, 7.718, 10.446], [4.352, 3.371, 7.719], [5.979, 6.458, 18.56], [10.084, 5.055, 5.711], [0.534, 0.724, 6.545], [9.644, 4.397, 10.298], [1.067, 7.062, 6.164], [3.016, 10.261, 12.132], [0.75, 3.997, 16.959], [8.748, 9.251, 8.295], [8.274, 3.358, 5.302], [9.363, 3.619, 7.741], [5.638, 2.512, 8.308], [5.661, 2.941, 9.829], [6.521, 0.185, 11.462], [6.937, 6.664, 11.894], [9.589, 4.645, 11.927], [4.597, 10.316, 5.743], [0.81, 0.624, 8.175], [6.348, 6.304, 9.048], [7.697, 3.977, 14.201], [0.884, 7.997, 15.622], [2.168, 0.381, 9.065], [7.698, 5.417, 9.044], [6.2, 10.127, 12.91], [0.438, 4.132, 12.716], [0.665, 7.705, 19.082], [2.702, 3.979, 18.613], [7.81, 9.018, 20.625], [2.449, 0.906, 23.955], [9.412, 5.205, 20.292], [2.463, 9.069, 18.716], [4.198, 7.304, 24.387], [4.198, 10.112, 24.328], [7.697, 10.113, 24.335], [7.7, 2.055, 24.386], [4.198, 4.862, 24.333], [4.034, 2.399, 16.769], [7.638, 3.755, 20.761], [2.389, 6.504, 18.826], [9.438, 4.909, 22.379], [0.9, 7.176, 17.034], [9.447, 7.63, 22.572], [9.448, 0.908, 23.958], [5.947, 10.157, 22.374], [6.425, 2.961, 14.336], [4.191, 1.059, 20.434], [5.927, 10.407, 20.259], [0.652, 9.041, 20.687], [2.449, 6.156, 23.96], [9.441, 6.621, 18.837], [7.629, 6.282, 20.488], [9.437, 10.157, 22.374], [4.245, 6.323, 20.448], [7.696, 4.864, 24.341], [5.947, 4.908, 22.378], [5.95, 0.907, 23.959], [1.948, 4.541, 14.919], [5.944, 5.149, 20.244], [4.129, 9.041, 20.716], [4.198, 2.052, 24.385], [0.699, 3.493, 22.86], [2.464, 10.408, 20.235], [2.483, 5.134, 20.329], [2.446, 4.904, 22.377], [3.968, 7.079, 16.988], [4.2, 8.742, 22.857], [2.449, 2.378, 22.568], [5.948, 7.629, 22.574], [2.446, 10.153, 22.372], [7.675, 7.718, 18.95], [7.628, 2.482, 19.155], [0.696, 10.112, 24.325], [0.699, 7.304, 24.385], [9.27, 3.792, 18.824], [0.647, 1.041, 20.214], [0.699, 8.741, 22.856], [5.997, 1.281, 18.707], [7.698, 3.498, 22.862], [9.416, 10.389, 20.181], [7.7, 7.306, 24.388], [4.199, 3.493, 22.859], [0.768, 3.762, 20.588], [4.199, 7.774, 18.986], [0.7, 2.053, 24.384], [9.447, 6.159, 23.963], [5.951, 2.38, 22.574], [3.292, 4.108, 12.985], [4.328, 2.516, 18.924], [5.949, 6.158, 23.963], [9.448, 2.381, 22.571], [0.697, 4.863, 24.331], [5.906, 8.958, 18.889], [5.937, 9.939, 14.836], [4.211, 3.753, 20.686], [2.448, 7.627, 22.57], [4.449, 4.893, 15.776], [7.698, 8.747, 22.86], [9.555, 6.219, 12.291], [0.398, 2.908, 14.879], [1.484, 9.496, 15.85], [6.006, 3.79, 18.716], [7.721, 1.053, 20.572], [9.855, 8.409, 15.363], [4.291, 6.461, 12.707], [4.501, 0.888, 14.655], [9.88, 1.052, 14.611], [8.938, 3.59, 15.2], [2.583, 1.276, 18.572], [9.574, 9.161, 18.509], [1.645, 7.89, 12.195], [9.497, 10.305, 16.224], [7.518, 10.556, 15.888], [2.988, 0.466, 16.401], [4.449, 2.136, 12.087], [0.631, 2.594, 18.617], [2.183, 5.821, 12.832], [2.463, 5.513, 16.732], [2.256, 1.922, 14.718], [4.274, 3.038, 14.543], [0.667, 1.398, 16.755], [7.15, 5.42, 14.675], [9.169, 1.246, 18.441], [7.537, 7.708, 16.917], [4.563, 9.806, 16.566], [6.041, 6.542, 16.138]]}, "run_times": ["melt and quench of 2 cells with the learned potential PET-MAD, 64 runs (172 atoms): 2,159 to 5,336 s each on 4 vCPUs (AMD EPYC, Intel Xeon).", "r²SCAN relaxation, 128 runs (172 atoms): 265 to 5,356 s each on 16 vCPUs (AMD EPYC, Intel Xeon).", "HSE06 single point, 4 runs (172 atoms): 489 to 1,378 s each on 16 vCPUs (AMD EPYC, Intel Xeon)."]}